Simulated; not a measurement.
{"formula": "Mg6Pt5Zn", "space_group": "P2/m", "property": "electric field gradients and quadrupole couplings", "method": {"name": "r²SCAN", "program": "dft", "known_error": "These runs use's own PAW data, which differ from the ground state's."}, "notes": ["The gradients are for atoms at rest. Vzz is the tensor's principal value of largest size. A coupling is the size of eQVzz/h, for the isotope's tabulated quadrupole moment Q (Stone, IAEA, INDC(NDS)-0833, 2021). A site's number counts its element's sites in the structure's order.", "Spin–orbit coupling is left out, which can move the gradients at and beside Pt. In our tests it moved some heavy elements' by next to nothing, and Bi's in Bi₂Se₃ by over half."], "caution": "Some of these results are doubtful; see the notes after them.", "structure": {"cell": {"a": 4.639, "b": 5.923, "c": 6.947, "beta": 98.6}, "sites": [["Mg", "2i", 0, 0.2426, 0], ["Mg", "4o", 0.3071, 0.2476, 0.6533], ["Pt", "1d", 0.5, 0, 0], ["Pt", "2m", 0.1837, 0, 0.3252], ["Pt", "2n", 0.1878, 0.5, 0.3147], ["Zn", "1e", 0.5, 0.5, 0]], "relaxed_in": "r²SCAN", "starting_structure": "a calculated one from the Alexandria database"}, "values": {"sites": {"Mg1": {"Vzz_1e21_V_per_m2": -1.19, "asymmetry": 0.73, "isotope": "25Mg", "quadrupole_coupling_size_MHz": 5.74, "highest_NQR_line_MHz": 1.59}, "Mg2": {"Vzz_1e21_V_per_m2": -0.66, "asymmetry": 0.5, "isotope": "25Mg", "quadrupole_coupling_size_MHz": 3.18, "highest_NQR_line_MHz": 0.912}, "Pt1": {"Vzz_1e21_V_per_m2": -20.6, "asymmetry": 0.05, "Vzz_axis": "towards a neighbouring Pt"}, "Pt2": {"Vzz_1e21_V_per_m2": 17.4, "asymmetry": 0.25, "Vzz_axis": "at 52° to its shortest bond (to Mg)"}, "Pt3": {"Vzz_1e21_V_per_m2": -14.3, "asymmetry": 0.19, "Vzz_axis": "along b (towards a neighbouring Pt)"}, "Zn": {"Vzz_1e21_V_per_m2": -4.55, "asymmetry": 0.83, "isotope": "67Zn", "quadrupole_coupling_size_MHz": 13.4, "highest_NQR_line_MHz": 3.65}}}, "ground_state": {"method": "r²SCAN", "program": "dft", "energy_above_hull_meV_per_atom": 25, "magnetic_order": "none"}, "notes_on_the_results": {"notes": ["By Löwdin's projections in the DFT code, Pt1's d orbitals hold 9.43 electrons, and dxy + dx²−y² − (dxz + dyz)/2 − dz² is +0.10, with z along the axis of Vzz; Pt2's d orbitals hold 9.40 electrons, and dxy + dx²−y² − (dxz + dyz)/2 − dz² is −0.10, with z along the axis of Vzz; Pt3's d orbitals hold 9.43 electrons, and dxy + dx²−y² − (dxz + dyz)/2 − dz² is +0.08, with z along the axis of Vzz. These counts move charge from anions to cations, so they compare only between sites with like neighbours, and to about 0.03 electron. A positive imbalance makes Vzz more positive, but uneven p orbitals, which aren't counted, often outweigh it.", "The gradient at Pt1, Pt2 and Pt3 is what is left of large parts that cancel.", "At Mg1, Mg2 and Zn, a coarser mesh of k-points may change the gradient by up to a quarter, or by 0.04 × 10²¹ V/m² where it is small.", "We haven't compared a gradient at Pt1, Pt2 and Pt3 with measurement, so the known error doesn't cover it.", "Where the asymmetry is near 1, Vzz's sign and axis say little."]}, "run_times": {"this_property": ["r²SCAN single point with electric field gradients (12 atoms, 972 k-points): 2.1 min on 4 vCPUs (Intel Xeon).", "r²SCAN single point with electric field gradients on a coarser k-mesh as a check (12 atoms, 490 k-points): 82 s on 4 vCPUs (Intel Xeon).", "r²SCAN single point (12 atoms, 490 k-points): 26 s on 16 vCPUs (AMD EPYC).", "Together these used 21 vCPU-minutes."]}}